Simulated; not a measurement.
{"formula": "Ag3Zn7Ga", "space_group": "P3m1", "property": "electric field gradients and quadrupole couplings", "method": {"name": "r²SCAN", "program": "dft", "known_error": "In our tests on 74 crystals, 83 quadrupole couplings of various elements lay typically 10% from the measured ones, and within 25% four times in five, though small ones can be far off."}, "notes": ["The gradients are for atoms at rest. Vzz is the tensor's principal value of largest size. A coupling is the size of eQVzz/h, for the isotope's tabulated quadrupole moment Q (Stone, IAEA, INDC(NDS)-0833, 2021). A site's number counts its element's sites in the structure's order."], "caution": "Some of these results are doubtful; see the notes after them.", "structure": {"cell": {"a": 5.541, "c": 6.651}, "sites": [["Ag", "3d", 0.1663, 0.8337, 0], ["Zn", "1a", 0, 0, 0.3339], ["Zn", "3d", 0.5033, 0.4967, 0.3308], ["Zn", "3d", 0.8317, 0.1683, 0.663], ["Ga", "1b", "1/3", "2/3", 0.6644]], "relaxed_in": "r²SCAN", "starting_structure": "a calculated one from the Alexandria database"}, "values": {"sites": {"Ag": {"Vzz_1e21_V_per_m2": 5.82, "asymmetry": 0.68}, "Zn1": {"Vzz_1e21_V_per_m2": -2.29, "asymmetry": 0.0, "isotope": "67Zn", "quadrupole_coupling_size_MHz": 6.75, "highest_NQR_line_MHz": 2.02}, "Zn2": {"Vzz_1e21_V_per_m2": 1.51, "asymmetry": 0.03, "isotope": "67Zn", "quadrupole_coupling_size_MHz": 4.47, "highest_NQR_line_MHz": 1.34}, "Zn3": {"Vzz_1e21_V_per_m2": -0.7, "asymmetry": 0.96, "isotope": "67Zn", "quadrupole_coupling_size_MHz": 2.07, "highest_NQR_line_MHz": 0.551}, "Ga": {"Vzz_1e21_V_per_m2": -3.44, "asymmetry": 0.0, "Vzz_axis": "along c", "isotope": "69Ga", "quadrupole_coupling_size_MHz": 14.2, "highest_NQR_line_MHz": 7.11}}}, "ground_state": {"method": "r²SCAN", "program": "dft", "energy_above_hull_meV_per_atom": 99, "magnetic_order": "none"}, "notes_on_the_results": {"notes": ["At Ga, a coarser mesh of k-points changes the gradient by 9%.", "By Löwdin's projections, Ga's p orbital along the axis of Vzz holds 1.19 electrons, and the two across it 1.13 each on average. These counts move charge from anions to cations, so they compare only between sites with like neighbours, and to about 0.03 electron. In our tests an imbalance of under 0.2 electron followed the gradient poorly.", "At Ag, Zn1, Zn2 and Zn3, a coarser mesh of k-points may change the gradient by up to a quarter, or by 0.04 × 10²¹ V/m² where it is small.", "Where the asymmetry is near 1, Vzz's sign and axis say little."]}, "run_times": {"this_property": ["r²SCAN single point with electric field gradients (11 atoms, 1,152 k-points): 24 s on 16 vCPUs (Intel Xeon).", "r²SCAN single point with electric field gradients (11 atoms, 486 k-points): 65 s on 4 vCPUs (Intel Xeon).", "r²SCAN single point (11 atoms, 486 k-points): 82 s on 4 vCPUs (Intel Xeon).", "Together these used 16 vCPU-minutes."]}}